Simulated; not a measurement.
{"formula": "Mn3Pt4Ga", "space_group": "I4/mmm", "property": "magnetic moments under pressure", "method": {"name": "r²SCAN, from cells of slightly less and more volume with the shape and atoms relaxed, at 0 K", "program": "dft", "known_error": "In our tests of r²SCAN on three strongly magnetic metals, the net moment's fall with pressure was within 12% of the measured one in two of them, but three times too small in YFe₂, and in 29 crystals whose d ln m/d ln V was 1 or more, another meta-GGA found no magnetic order in half, and typically differed by a factor of two in the rest."}, "notes": ["r²SCAN can give V, Cr or Mn moments that are too large, or that the real metal lacks, and may then make it far too soft. In one test, on ten metals in which a third or more of the atoms were of those elements and had at least 1 μB, three bulk moduli were 24 to 43% below the measured ones, and the rest within 18%.", "The values leave out spin–orbit coupling.", "The remaining notes are on the crystal's structure and ground state.", "r²SCAN can give a metal moments that are too large, or that the real one lacks, and can choose the wrong order.", "r²SCAN's large moments on Mn made several metals' volumes over 5% too large in our tests."], "caution": "The crystal's structure or ground state is in some doubt; see the notes after the results.", "values": {"log_moment_slope_with_log_volume": 0.4, "hydrostatic_bulk_modulus_GPa": 183}, "structure": {"cell": {"a": 4.049, "c": 14.39}, "sites": [["Mn", "2a", 0, 0, 0], ["Mn", "4e", 0, 0, 0.2498], ["Pt", "8g", 0, 0.5, 0.1226], ["Ga", "2b", 0, 0, 0.5]], "relaxed_in": "r²SCAN", "starting_structure": "a calculated one from the Alexandria database"}, "ground_state": {"method": "r²SCAN", "program": "dft", "energy_above_hull_meV_per_atom": 17, "magnetic_order": "antiferromagnetic", "kind_of_order_is_decided_in_this_method": false}, "notes_on_the_results": {"notes": ["With 2% less and more volume (steps of 0.02 in ln V), and the shape and atoms relaxed, in the same magnetic order, the pressure changes by +3.84 and −3.48 GPa, which is a bulk modulus of 183 GPa. Each 1% of volume changes a by 0.34% and c by 0.32%.", "The integral of the spin density's size, which is 1.66 μB per atom, changes by −0.82% when squeezed and by +0.79% when stretched, so d ln m/d ln V is 0.40.", "The remaining notes are on the crystal's structure and ground state.", "The magnetic order is undecided, since the lowest states are too close to rank with confidence.", "In its magnetic order, a distortion strains the crystal by up to 0.4%, which is averaged out in the structure that is given."]}, "run_times": {"this_property": ["r²SCAN relaxation in a fixed cell, 6 runs (16 atoms, 420 k-points, spin-polarised): from 51 s (1 step) to 87 s (3 steps) on 16 vCPUs (Intel Xeon), summing to 6.9 min."]}}